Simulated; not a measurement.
{"formula": "Ni2NbSn", "space_group": "Fm-3m", "property": "relaxed structure and ground state", "method": {"name": "PBE+D3", "program": "dft", "in_general": "The crystal is relaxed with density functional theory in a plane-wave PAW code, using PBE+D3, with spin. That is PBE, a GGA functional, with the D3(BJ) correction for dispersion forces. DFT starts from a learned potential's guess (PET-MAD or PET-OMat) where that lies near the starting structure, and from the starting structure too where the guess goes far. A few collinear magnetic orders are tried wherever a moment survives, and the relaxation keeps the starting symmetry unless such an order lowers it. All this is at 0 K, for perfectly ordered crystals, without zero-point energy, spin–orbit coupling or a Hubbard U."}, "values": {"volume_Å3_per_atom": 14.39, "density_g_per_cm3": 9.49, "formation_energy_eV_per_atom": -0.244, "band_gap_eV": 0.0, "magnetic_order": "none"}, "structure": {"cell": {"a": 6.129}, "sites": [["Ni", "8c", 0.25, 0.25, 0.25], ["Nb", "4a", 0, 0, 0], ["Sn", "4b", 0.5, 0.5, 0.5]], "relaxed_in": "PBE+D3", "starting_structure": "a measured one from the Crystallography Open Database", "before_relaxation": {"space_group": "Fm-3m", "cell": {"a": 6.179}, "sites": [["Ni", "8c", 0.25, 0.25, 0.25], ["Nb", "4a", 0, 0, 0], ["Sn", "4b", 0.5, 0.5, 0.5]]}}, "measured": ["Measured at an unlisted temperature: a = 6.179 Å (Wernick et al., Materials Letters 2, 90, 1983; COD 1539316). The relaxed volume is 2.4% smaller."], "notes_on_the_results": {"notes": ["Relaxed Ni₂NbSn: space group Fm-3m, 4 atoms in the primitive cell, 14.39 Å³ per atom, 9.49 g/cm³", "Neighbours: Ni has 4 Sn at 2.65 Å, 4 Nb at 2.65 Å and 6 Ni at 3.06 Å. Nb has 8 Ni at 2.65 Å and 6 Sn at 3.06 Å. Sn has 8 Ni at 2.65 Å and 6 Nb at 3.06 Å.", "Formation energy: −0.244 eV per atom, from ferromagnetic fcc Ni (space group Fm-3m), bcc Nb (space group Im-3m) and white Sn (space group I4_1/amd; PBE+D3 puts this form 49 meV per atom lower than grey Sn).", "Magnetism: no moments. No lower state came from starting with parallel or opposed spins.", "Band gap (PBE+D3): none, so it is a metal. The density of states at the Fermi level, averaged over about 0.1 eV, is 0.59 per eV per atom."]}, "run_times": {"this_calculation": ["PBE+D3 single point, 7 runs: from 5 s to 8 s (both of those: 4 atoms, 8×8×8 k-mesh, spin-polarised, light settings) on 4 vCPUs (Intel Xeon), summing to 46 s.", "PBE+D3 relaxation, 2 runs (4 atoms): 7 s (9×9×9 k-mesh, 5 steps) and 14 s (15×15×15 k-mesh, 4 steps) on 4 vCPUs (Intel Xeon).", "PBE+D3 single point with band energies (4 atoms, 9×9×9 k-mesh, bands at 132 k-points): 8 s on 4 vCPUs (Intel Xeon).", "s-dftd3, D3 dispersion energies at several volumes (4 atoms): 1 s on 4 vCPUs (Intel Xeon).", "Together these used 5.1 vCPU-minutes."]}}